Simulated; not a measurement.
{"material": "amorphous Zn₇₀Ga₃₀ oxide", "family": "amorphous oxide semiconductors", "design": {"base": "Zn", "second": "Ga", "second_percent": 30, "third": null, "third_percent": 0, "fourth": null, "fourth_percent": 0}, "nominal_atomic_percent": {"Ga": 13.95, "O": 53.49, "Zn": 32.56}, "method": "One cell of this glass, which learned potentials quenched from the melt and DFT then relaxed. One cell's values scatter about the glass's. Springs kept the hot anions from pairing. So fast a quench leaves more disorder than a real glass has, and the composition may really crystallise or unmix. VASP then calculated the cells in r²SCAN+rVV10 at one k-point, without spin. A cell counts as relaxed if no force is over 0.15 eV/Å. A learned potential proposes how the ions follow a strain or a field, and directions in which it slides are pinned. That can leave one cell's modulus a fifth too high. The moduli are Voigt's averages, an upper bound. Neighbours are counted within 1.32 times the cation's usual distance to its three nearest anions, and their means are over the cations. The mean bond length averages each kind of bond's median. The formation energy is from the elements' crystals and molecules, whose runs had their own cutoff and k-meshes, with no correction. The electrons' responses are plain r²SCAN's. The spectrum is of independent electrons on a finer mesh, with the empty bands raised by HSE06's shift. Tauc's line is fitted where α is 30,000 to 200,000 per cm, and no gap is given where it ends well below the cells' lowest transitions. The index is at 633 nm, from ε∞ in a finite field, with that spectrum's dispersion.", "check_against_measurements": {"summary": "Against measurements on dense films and bulk glasses of oxides and oxynitrides, this method's mean error, and its root-mean-square error in a change, were: density 1% low and 5% (45 cases); Young's modulus 18% low and 21% (29 cases); index 1% high and 3% (34 cases); dielectric constant κ 3% low and 37% (76 cases); Tauc gap 13% low and 23% (31 cases, and 1 with no value). Over amorphous materials of all sorts, they were 1% high and 2% for 50 bond lengths, and 1% high and 13% for 53 coordination numbers. No formation energy or thermal conductivity was compared.", "properties": {"density": {"bar": "met", "least_change_taken_as_resolved": "12%"}, "Young's modulus": {"bar": "missed, with an error in a change of 21% (23% among films), against a bar of 11% and 64% for predicting no change", "least_change_taken_as_resolved": "26%"}, "refractive index": {"bar": "missed, with an error in a change of 4.1% among films, against a bar of 3.5% and 19% for predicting no change", "least_change_taken_as_resolved": "7%"}, "dielectric constant κ": {"bar": "missed, with an error in a change of 37% (45% among films), against a bar of 15% and 90% for predicting no change", "least_change_taken_as_resolved": "57%"}, "mean bond length": {"bar": "missed, with an error in a change of 2.7% among films, against a bar of 2% and 22% for predicting no change", "least_change_taken_as_resolved": "4%"}, "mean coordination number": {"bar": "missed, with an error in a change of 13% (15% among films), against a bar of 10% and 69% for predicting no change", "least_change_taken_as_resolved": "17%"}}}, "atoms_in_the_cell": {"Ga": 14, "O": 54, "Zn": 33}, "density_g_per_cm3": 5.317, "youngs_modulus_gpa": 90.134, "mean_coordination": 4.149, "mean_bond_length_angstrom": 1.945, "formation_energy_ev_per_atom": -1.703, "bulk_modulus_gpa": 84.609, "shear_modulus_gpa": 34.078, "failures": [], "structure_from_the_learned_potential": {"cubic_cell_side_angstrom": 10.783, "positions_angstrom": {"Ga": [[1.973, 2.73, 3.621], [0.198, 9.299, 7.341], [7.653, 4.357, 1.917], [2.667, 5.936, 0.066], [4.078, 1.057, 9.796], [10.618, 2.037, 5.727], [6.285, 1.349, 1.109], [5.923, 8.128, 8.189], [10.292, 4.686, 10.337], [9.508, 8.024, 3.565], [8.981, 7.173, 8.357], [5.228, 0.149, 6.858], [8.412, 1.785, 3.402], [9.519, 1.04, 8.34]], "O": [[1.443, 4.507, 3.657], [10.427, 2.871, 10.21], [6.705, 1.045, 3.027], [2.907, 7.849, 4.214], [10.245, 7.627, 7.108], [8.762, 8.478, 1.88], [4.777, 10.213, 5.218], [6.373, 9.91, 7.927], [9.034, 0.344, 9.986], [3.753, 0.307, 8.005], [7.419, 4.324, 5.888], [8.833, 1.422, 5.198], [6.038, 4.364, 3.011], [2.602, 6.042, 9.03], [5.766, 6.88, 4.609], [9.393, 0.867, 2.17], [0.245, 1.529, 7.465], [5.401, 8.519, 2.212], [0.824, 1.465, 4.323], [6.678, 4.823, 9.283], [1.638, 9.883, 6.384], [10.09, 5.74, 8.897], [2.366, 10.06, 2.792], [3.836, 2.643, 3.892], [9.36, 5.201, 1.095], [10.295, 3.816, 5.921], [0.488, 9.808, 0.828], [8.711, 6.53, 4.306], [8.047, 2.089, 8.13], [4.36, 7.949, 7.168], [10.541, 9.508, 4.126], [4.831, 4.846, 6.55], [4.538, 1.888, 1.269], [9.402, 10.234, 7.288], [7.31, 7.099, 7.394], [3.663, 10.306, 0.031], [2.53, 7.653, 0.845], [5.476, 7.656, 9.876], [2.66, 2.164, 9.602], [2.354, 2.893, 6.346], [6.919, 5.984, 1.234], [1.18, 4.87, 0.502], [8.753, 3.59, 3.224], [5.652, 1.805, 6.113], [6.758, 10.364, 0.699], [1.872, 6.156, 6.366], [5.867, 1.437, 9.798], [8.641, 8.1, 9.881], [1.688, 1.978, 1.889], [7.855, 9.115, 4.396], [4.121, 5.106, 0.807], [1.377, 8.758, 8.749], [7.488, 2.8, 0.762], [0.326, 6.984, 3.045]], "Zn": [[0.414, 0.285, 2.627], [4.471, 3.666, 2.116], [5.976, 6.715, 2.712], [7.499, 2.461, 6.349], [5.607, 5.786, 10.529], [6.619, 5.101, 7.454], [9.445, 9.528, 0.271], [7.145, 9.6, 2.595], [0.938, 8.309, 1.886], [0.18, 5.127, 2.31], [8.443, 6.975, 0.649], [4.55, 8.286, 5.158], [2.01, 9.292, 10.463], [9.321, 1.822, 0.54], [7.172, 10.711, 9.493], [7.447, 7.489, 5.418], [5.109, 1.09, 4.182], [7.02, 3.004, 9.505], [1.734, 6.361, 4.413], [9.076, 10.22, 5.36], [2.969, 9.251, 7.634], [4.163, 3.124, 5.942], [1.525, 2.836, 0.175], [5.873, 4.916, 4.829], [0.979, 6.682, 8.141], [2.141, 1.682, 7.802], [1.237, 4.411, 6.291], [3.146, 0.641, 1.726], [5.254, 9.087, 0.334], [3.596, 6.057, 7.365], [9.051, 4.757, 4.857], [3.505, 8.429, 2.461], [1.742, 9.518, 4.563]]}}, "structure_relaxed_by_dft": {"cubic_cell_side_angstrom": 10.768, "positions_angstrom": {"Ga": [[1.969, 2.72, 3.622], [0.191, 9.314, 7.332], [7.653, 4.36, 1.905], [2.658, 5.935, 0.073], [4.088, 1.063, 9.794], [10.612, 2.013, 5.726], [6.288, 1.338, 1.101], [5.911, 8.112, 8.172], [10.275, 4.674, 10.302], [9.49, 8.012, 3.573], [8.965, 7.192, 8.33], [5.229, 0.147, 6.841], [8.401, 1.781, 3.399], [9.528, 1.084, 8.365]], "O": [[1.434, 4.499, 3.658], [10.412, 2.85, 10.159], [6.694, 1.033, 3.021], [2.881, 7.84, 4.208], [10.218, 7.641, 7.059], [8.747, 8.463, 1.883], [4.758, 10.194, 5.203], [6.382, 9.891, 7.901], [9.024, 0.359, 9.991], [3.759, 0.302, 8.0], [7.417, 4.322, 5.872], [8.823, 1.412, 5.195], [6.032, 4.364, 2.997], [2.594, 6.022, 9.016], [5.74, 6.86, 4.593], [9.382, 0.851, 2.172], [0.273, 1.521, 7.467], [5.388, 8.504, 2.216], [0.833, 1.435, 4.318], [6.669, 4.822, 9.276], [1.648, 9.905, 6.389], [10.073, 5.758, 8.877], [2.365, 10.051, 2.791], [3.841, 2.638, 3.871], [9.342, 5.189, 1.082], [10.283, 3.797, 5.93], [0.484, 9.804, 0.832], [8.685, 6.507, 4.294], [8.062, 2.136, 8.119], [4.347, 7.933, 7.152], [10.524, 9.494, 4.146], [4.828, 4.827, 6.542], [4.531, 1.879, 1.245], [9.371, 10.248, 7.31], [7.293, 7.082, 7.375], [3.658, 10.288, 0.033], [2.513, 7.651, 0.851], [5.443, 7.644, 9.857], [2.673, 2.179, 9.578], [2.355, 2.868, 6.314], [6.913, 5.987, 1.219], [1.172, 4.855, 0.495], [8.759, 3.586, 3.219], [5.657, 1.802, 6.093], [6.759, 10.332, 0.694], [1.864, 6.15, 6.362], [5.886, 1.424, 9.775], [8.609, 8.122, 9.858], [1.678, 1.985, 1.879], [7.834, 9.094, 4.404], [4.114, 5.121, 0.847], [1.365, 8.743, 8.738], [7.487, 2.797, 0.763], [0.312, 6.965, 3.041]], "Zn": [[0.418, 0.279, 2.628], [4.453, 3.654, 2.119], [5.949, 6.682, 2.695], [7.504, 2.459, 6.334], [5.592, 5.783, 10.516], [6.621, 5.079, 7.442], [9.411, 9.538, 0.304], [7.127, 9.579, 2.601], [0.928, 8.306, 1.9], [0.17, 5.111, 2.303], [8.436, 6.975, 0.632], [4.529, 8.264, 5.144], [2.002, 9.288, 10.448], [9.323, 1.83, 0.555], [7.185, 10.675, 9.469], [7.418, 7.46, 5.409], [5.1, 1.083, 4.173], [7.018, 3.004, 9.5], [1.704, 6.354, 4.413], [9.04, 10.197, 5.383], [2.97, 9.233, 7.63], [4.167, 3.111, 5.933], [1.529, 2.834, 0.159], [5.868, 4.9, 4.818], [0.973, 6.689, 8.119], [2.167, 1.645, 7.775], [1.244, 4.394, 6.296], [3.14, 0.644, 1.726], [5.247, 9.068, 0.338], [3.592, 6.037, 7.354], [9.064, 4.75, 4.853], [3.497, 8.413, 2.462], [1.743, 9.534, 4.569]]}}, "run_times": ["melt and quench on the learned potential PET-MAD-S 1.6 (with VASP's single points, to correct its pressure), 6 runs (99 to 101 atoms): 3,275 to 4,350 s each on 16 vCPUs (AMD EPYC).", "r²SCAN+rVV10 relaxation in VASP, 6 runs (99 to 101 atoms): 624 to 2,643 s each on 16 vCPUs (AMD EPYC, Intel Xeon).", "r²SCAN response to a field in VASP, 4 runs (99 to 101 atoms): 2,012 to 3,657 s each on 16 vCPUs (AMD EPYC).", "r²SCAN+rVV10 force constants in VASP, 4 runs (99 to 101 atoms): 1,048 to 1,889 s each on 16 vCPUs (AMD EPYC, Intel Xeon).", "r²SCAN+rVV10 elastic constants in VASP, 6 runs (99 to 101 atoms): 1,949 to 3,069 s each on 16 vCPUs (AMD EPYC).", "HSE06 levels in VASP, 4 runs (99 to 101 atoms): 238 to 393 s each on 16 vCPUs (AMD EPYC, Intel Xeon).", "r²SCAN optical spectrum in VASP, 4 runs (99 to 101 atoms): 1,239 to 2,526 s each on 16 vCPUs (AMD EPYC, Intel Xeon)."]}